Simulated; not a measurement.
{"formula": "V", "space_group": "Im-3m", "property": "the elastic constants, and the bulk, shear and Young's moduli", "method": {"name": "small strains, starting from the crystal as relaxed in LAK", "program": "VASP 6.6.1", "run_in": "LAK", "as_run": ["VASP strained the relaxed crystal, in LAK."], "in_general": "The cell is strained slightly along each independent direction, its atoms are relaxed, and the elastic constants are read from the stresses, in the ground state's own method and magnetic order. The moduli are Hill's means for a dense polycrystal at 0 K. They say how a perfect crystal gives at first, and nothing of when it yields or breaks. Our DFT code, VASP or ABINIT gives the forces and stresses, and our own scripts fit the constants to them. Outside our DFT code they also relax the atoms, and they correct VASP's stress for its cutoff."}, "notes": ["VASP strained the relaxed crystal, in LAK."], "values": {"bulk_modulus_in_GPa": 134, "shear_modulus_in_GPa": 61, "Young's_modulus_in_GPa": 159}, "structure": {"cell": {"a": 3.076}, "sites": [["V", "2a", 0, 0, 0]], "relaxed_in": "LAK", "starting_structure": "a measured one from the Crystallography Open Database"}, "notes_on_the_results": {"notes": ["Elastic constants in GPa (atoms relaxed under strains of about 2%): C₁₁ = 215, C₁₂ = 94.5, C₄₄ = 61.7.", "A polycrystal, by Hill's mean: bulk modulus 134 GPa, shear modulus 61.0 GPa, Young's modulus 159 GPa, Poisson's ratio 0.30."]}, "run_times": {"this_calculation": ["The learned potential PET-OMat, finite-difference Hessian to precondition DFT's relaxation, 3 runs (4 atoms): 1 to 12 s each on 4 vCPUs (AMD EPYC), summing to 24 s.", "VASP, LAK relaxation in a fixed cell for the elastic constants, 2 runs (4 atoms, 17×17×17 k-mesh, spin-polarised, 3 steps): 31 to 32 min each on 32 vCPUs (AMD EPYC).", "VASP, LAK relaxation in a fixed cell for the elastic constants (4 atoms, 17×17×17 k-mesh, spin-polarised, 1 step): 3.4 min on 16 vCPUs (Intel Xeon).", "Together these used 35 vCPU-hours."]}}